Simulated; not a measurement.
{"formula": "Tl2CaHgF6", "space_group": "P-1", "property": "refractive index and optical absorption", "method": {"name": "r²SCAN by independent particles, moved to HSE06's gap, without excitons, local fields, phonons or spin–orbit coupling", "program": "dft", "known_error": "In our tests on 54 crystals with direct gaps over 1.2 eV, it missed the refractive index measured below the gap by 3% on average, while Abbe numbers were about a quarter too high, and absorption near the edge was often only half the measured."}, "notes": ["If p, d or f levels of Tl and Hg form a band edge, spin–orbit coupling mixes them, which can brighten a weak or forbidden transition, though not one that parity forbids.", "The onsets rest on HSE06's gap, which is too narrow in such halides, and leave out excitons, which lower a real edge and so take back part of that error. In our tests on five, that gap lay from 1.5 eV under the measured edge of absorption to 0.3 above it.", "In our tests on five halides of Tl or Pb, HSE06's gap with the coupling was 0.4 to 1.0 eV narrower than the measured one.", "Coordinates of k are in the reciprocal axes of the conventional cell.", "The remaining notes are on the crystal's structure and ground state.", "Without spin–orbit coupling, the gap in r²SCAN of a halide of Tl or Pb is typically about 10% too narrow."], "caution": "Some of these results are doubtful; see the notes after them.", "structure": {"cell": {"a": 6.255, "b": 6.262, "c": 6.28, "alpha": 89.27, "beta": 60.55, "gamma": 60.12}, "sites": [["Tl", "2i", 0.4908, 0.2635, 0.7645], ["Ca", "1a", 0, 0, 0], ["Hg", "1g", 0, 0.5, 0.5], ["F", "2i", 0.0092, 0.2934, 0.1893], ["F", "2i", 0.0581, 0.1736, 0.6784], ["F", "2i", 0.4911, 0.7104, 0.8035]], "relaxed_in": "r²SCAN", "starting_structure": "a calculated one from the Alexandria database"}, "values": {"refractive_index_at_long_wavelengths": 1.76, "electronic_permittivity": 3.11, "refractive_index_at_589_nm": 1.8, "refractive_index_at_589_nm_by_polarisation": {"at 25° from a": 1.79, "at 38° from b": 1.8, "at 39° from c": 1.81}, "birefringence_at_long_wavelengths": 0.012, "birefringence_at_589_nm": 0.014, "abbe_number": 30, "onset_of_direct_absorption_at_1_per_μm_eV": 4.58, "onset_above_band_gap_eV": 0.23, "onset_of_direct_absorption_at_10_per_μm_eV": 4.66, "direct_absorption_at_589_nm_per_μm": 0, "efficiency_of_an_ideal_solar_cell_0.5_μm_thick_by_direct_absorption_percent": 0.0}, "ground_state": {"method": "r²SCAN", "program": "dft", "energy_above_hull_meV_per_atom": 43, "magnetic_order": "none"}, "notes_on_the_results": {"notes": ["Every transition is moved up by 0.82 eV, which makes the least direct gap 4.35 eV, as in HSE06. That is also its band gap.", "The transition across r²SCAN's least direct gap, at the zone-boundary point k = (0, 0.5, −0.5), is forbidden or nearly so: its Kane energy 2|p|²/m is under 0.01 eV. The first transition at that point whose mean Kane energy is 1 eV or more lies 0.26 eV higher.", "The polarisations' onsets lie close together: their spread, from where one reaches 1 per μm to where all do, is 0.02 eV.", "Up to 11 eV, the mean ε₂, smoothed by 0.1 eV, has peaks of 1.5 at 4.8 eV, 3.4 at 6.8 eV, 3.7 at 8.7 eV and 3.1 at 10.4 eV.", "Spin–orbit coupling, which is left out, narrows the least direct gap by 0.08 eV, and may move the onsets by as much.", "The remaining notes are on the crystal's structure and ground state.", "The crystal's relaxation began in space group P1 with 10 atoms in the primitive cell, and ended within 0.03 Å of the higher symmetry of space group P-1."]}, "run_times": {"this_property": ["HSE06 single point with band energies (10 atoms, 3×3×3 k-mesh, bands at 8 k-points): 22 s on 16 vCPUs (Intel Xeon).", "r²SCAN single point with independent-particle optics (10 atoms, 5×5×5 k-mesh, 90 bands, k·p interpolation between the k-points): 2.2 min on 4 vCPUs (Intel Xeon).", "r²SCAN single point with independent-particle optics (10 atoms, 5×5×5 k-mesh, 1 k-point for the optics, 25 empty bands): 42 s on 4 vCPUs (Intel Xeon).", "Together these used 17 vCPU-minutes."]}}